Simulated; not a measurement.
{"formula": "Rh2PtAl", "space_group": "Cmmm", "property": "relaxed structure and formation energy", "method": {"name": "r²SCAN", "program": "dft", "known_error": "On alloys and other crystals with few anions or none in our tests, it missed measured formation enthalpies by 0.05 eV per atom and volumes by 1.5% on average. Its competing phases and elements may have used any of our builds. Put on one zero, their energies agreed within 0.13 meV per atom in nine of ten, but about one magnetic run in fifty ended in another state."}, "notes": ["A learned potential took the relaxation's first steps, and DFT finished it. No distortion of lower symmetry was looked for, except any that an order of spins or orbitals brings, so the crystal may be unstable against one.", "The values with spin–orbit coupling rest on a further run, with no atom moved. All the others leave it out.", "The hull is built from a list of measured and predicted phases of these elements, in the same method. Most of those were relaxed by a learned potential and then loosely by DFT, which in a few left the potential's cell as it was.", "In our tests the cohesive energies of 22 transition metals missed by 0.4 eV per atom on average, and a compound carries its elements' errors in proportion.", "The states at the Fermi level are averaged over about 0.1 eV.", "The formation energy is relative to fcc Rh, fcc Pt and fcc Al.", "Our list of phases has no other structure of this formula, so none was compared."], "values": {"formation_energy_eV_per_atom": -0.56, "energy_above_hull_meV_per_atom": 74, "cohesive_energy_eV_per_atom": 5.6, "band_gap_eV": 0.0, "states_at_fermi_level_per_eV_per_atom": 0.7, "unenhanced_sommerfeld_coefficient_mJ_per_K2_per_mol_of_atoms": 1.65, "density_g_per_cm3": 12.66, "volume_Å3_per_atom": 14.03, "magnetic_order": "none", "formation_energy_with_spin_orbit_eV_per_atom": -0.559, "band_gap_with_spin_orbit_eV": 0.0, "states_at_fermi_level_with_spin_orbit_per_eV_per_atom": 0.7, "dimensions_of_bonding": 3, "is_polar": false, "nearest_neighbours_Å": {"Rh–Al": 2.68, "Rh–Pt": 2.68}, "neighbours": {"Rh": "4 Al at 2.68 Å, 4 Pt at 2.68 Å and 4 Rh (2 at 2.76 and 2 at 2.79 Å) [cuboctahedron]", "Pt": "8 Rh at 2.68 Å, 2 Al at 2.76 Å and 2 Pt at 2.79 Å [cuboctahedron]", "Al": "8 Rh at 2.68 Å, 2 Pt at 2.76 Å and 2 Al at 2.79 Å [cuboctahedron]"}, "lowest_mixture_of_other_formulas": [{"formula": "Pt3Al", "space_group": "P4/mbm", "share_of_atoms": 0.333, "formation_energy_eV_per_atom": -0.736, "structure_is_from": "the Materials Project"}, {"formula": "RhAl", "space_group": "Pm-3m", "share_of_atoms": 0.333, "formation_energy_eV_per_atom": -1.167, "structure_is_from": "the Materials Project"}, {"formula": "Rh", "share_of_atoms": 0.333}], "energy_above_that_mixture_meV_per_atom": 74}, "structure": {"cell": {"a": 5.521, "b": 7.297, "c": 2.787}, "sites": [["Rh", "4e", 0.25, 0.25, 0], ["Pt", "2c", 0.5, 0, 0.5], ["Al", "2d", 0, 0, 0.5]], "relaxed_in": "r²SCAN", "before_relaxation": {"source": "a calculated one from the Alexandria database", "space_group": "Cmmm", "cell": {"a": 5.58, "b": 7.36, "c": 2.807}, "sites": [["Rh", "4e", 0.25, 0.25, 0], ["Pt", "2c", 0.5, 0, 0.5], ["Al", "2d", 0, 0, 0.5]]}}, "notes_on_the_results": {"notes": ["No lower state came from starting with parallel or opposed spins."]}, "run_times": {"relaxation_and_ground_state": ["The learned potential PET-MAD, first guess at the structure, which DFT may not use (4 atoms): 13 s on 4 vCPUs (Intel Xeon).", "r²SCAN single point, 16 runs: from 8 s (4 atoms, 200 k-points, spin-polarised) to 41 s (8 atoms, 320 k-points, spin-polarised, light settings) on 4 vCPUs (Intel Xeon), summing to 5.6 min.", "r²SCAN relaxation (4 atoms, 704 k-points, 5 steps): 14 s on 4 vCPUs (Intel Xeon).", "r²SCAN relaxation (4 atoms, 3,744 k-points, 5 steps): 16 s on 16 vCPUs (Intel Xeon).", "r²SCAN single point with band energies (4 atoms, 784 k-points, bands at 553 k-points): 13 s on 4 vCPUs (Intel Xeon).", "r²SCAN single point with density of states (4 atoms, 2,662 k-points): 30 s on 4 vCPUs (Intel Xeon).", "r²SCAN+SOC single point with density of states (4 atoms, 2,662 k-points): 31 s on 16 vCPUs (Intel Xeon).", "Together these used 40 vCPU-minutes."]}}